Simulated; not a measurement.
{"formula": "La2Pt2In", "space_group": "Cmmm", "property": "relaxed structure and formation energy", "method": {"name": "r²SCAN", "program": "our DFT code", "known_error": "On alloys and other crystals with few anions or none in our tests, it missed measured formation enthalpies by 0.05 eV per atom and volumes by 1.5% on average. Its competing phases and elements may have used any of our builds. Put on one zero, their energies agreed within 0.13 meV per atom in nine of ten, but about one magnetic run in fifty ended in another state."}, "notes": ["A learned potential took the relaxation's first steps, and DFT finished it. No distortion of lower symmetry was looked for, except any that an order of spins or orbitals brings, so the crystal may be unstable against one.", "The values with spin–orbit coupling rest on a further run, with no atom moved. All the others leave it out. In our tests on six compounds, our DFT code and VASP differed by 0.01 eV per atom on average in the coupling's effect on the formation energy.", "The hull is built from a list of measured and predicted phases of these elements, in the same method. Most of those were relaxed by a learned potential and then loosely by DFT, which in a few left the potential's cell as it was.", "In our tests the cohesive energies of 22 transition metals missed by 0.4 eV per atom on average, and a compound carries its elements' errors in proportion.", "The states at the Fermi level are averaged over about 0.1 eV.", "The formation energy is relative to double hcp La, fcc Pt and tetragonal In."], "caution": "Some of these results are doubtful; see the notes after them.", "values": {"formation_energy_eV_per_atom": -1.135, "energy_above_hull_meV_per_atom": 36, "cohesive_energy_eV_per_atom": 5.46, "band_gap_eV": 0.0, "states_at_fermi_level_per_eV_per_atom": 0.6, "unenhanced_sommerfeld_coefficient_mJ_per_K2_per_mol_of_atoms": 1.42, "density_g_per_cm3": 10.18, "volume_Å3_per_atom": 25.55, "magnetic_order": "none", "formation_energy_with_spin_orbit_eV_per_atom": -1.103, "band_gap_with_spin_orbit_eV": 0.0, "states_at_fermi_level_with_spin_orbit_per_eV_per_atom": 0.61, "dimensions_of_bonding": 3, "is_polar": false, "nearest_neighbours_Å": {"Pt–In": 2.85, "La–Pt": 2.99}, "neighbours": {"La": "6 Pt (4 at 2.99 and 2 at 3.35 Å), 4 In at 3.57 Å and 2 La at 3.91 Å", "Pt": "1 In at 2.85 Å, 2 Pt at 2.90 Å and 6 La (4 at 2.99 and 2 at 3.35 Å)", "In": "2 Pt at 2.85 Å (180° apart) and 8 La at 3.57 Å"}, "shortest_distances_of_other_pairs_Å": {"In–In": 3.91}, "lowest_mixture_of_other_formulas": [{"formula": "LaPtIn", "space_group": "P-62m", "share_of_atoms": 0.6, "formation_energy_eV_per_atom": -1.104, "structure_is_from": "the Materials Project"}, {"formula": "LaPt", "space_group": "Cmcm", "share_of_atoms": 0.4, "formation_energy_eV_per_atom": -1.273, "structure_is_from": "the Materials Project"}], "energy_above_that_mixture_meV_per_atom": 36}, "structure": {"cell": {"a": 4.264, "b": 15.328, "c": 3.909}, "sites": [["La", "4i", 0, 0.1366, 0], ["Pt", "4j", 0, 0.3141, 0.5], ["In", "2c", 0.5, 0, 0.5]], "relaxed_in": "r²SCAN", "before_relaxation": {"source": "a calculated one from the Alexandria database", "space_group": "Cmmm", "cell": {"a": 4.243, "b": 15.435, "c": 3.925}, "sites": [["La", "4i", 0, 0.1351, 0], ["Pt", "4j", 0, 0.3133, 0.5], ["In", "2c", 0.5, 0, 0.5]]}}, "notes_on_the_results": {"notes": ["Another structure of this formula, one built by analogy with a form of Ce₂Pt₂In, in space group P4/mbm, lies 26 meV per atom below the crystal. That structure has a formation energy of −1.161 eV per atom and 24.8 Å³ per atom, and is listed with 10 atoms in its primitive cell. On its own mesh of k-points, that structure's gap is zero in r²SCAN.", "No lower state came from starting with parallel or opposed spins."]}, "run_times": {"relaxation_and_ground_state": ["The learned potential PET-MAD, first guess at the structure, which DFT may not use (5 atoms): 10 s on 4 vCPUs (AMD EPYC).", "Our DFT code, r²SCAN single point, 10 runs: from 8 s (5 atoms, 280 k-points, light settings) to 52 s (10 atoms, 144 k-points, spin-polarised, light settings) on 4 vCPUs (Intel Xeon), summing to 3.6 min.", "Our DFT code, r²SCAN single point, 2 runs (10 atoms, 144 k-points, spin-polarised, light settings): 10 s each on 16 vCPUs (AMD EPYC).", "Our DFT code, r²SCAN relaxation (5 atoms, 320 k-points, 6 steps): 26 s on 4 vCPUs (Intel Xeon).", "Our DFT code, r²SCAN single point with band energies (5 atoms, 324 k-points, bands at 302 k-points): 35 s on 4 vCPUs (Intel Xeon).", "Our DFT code, r²SCAN single point with density of states (5 atoms, 160 k-points, 1,280-point k-mesh for the density of states): 24 s on 4 vCPUs (Intel Xeon).", "Our DFT code, r²SCAN+SOC single point with density of states (5 atoms, 160 k-points, 1,280-point k-mesh for the density of states): 17 s on 16 vCPUs (AMD EPYC).", "Together these used 31 vCPU-minutes."]}}